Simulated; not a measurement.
{"material": "amorphous Si₂₆Ge₁₂S₅₃Te₉", "family": "selector and phase-change alloys", "design": {"base": "S", "second": "Ge", "second_percent": 12, "third": "Te", "third_percent": 9, "fourth": "Si", "fourth_percent": 26}, "nominal_atomic_percent": {"Ge": 12.0, "S": 53.0, "Si": 26.0, "Te": 9.0}, "method": "One cell of this glass, which learned potentials quenched from the melt and DFT then relaxed. One cell's values scatter about the glass's. The melts were cooled under a load, which was chosen to bring six trial glasses near their measured densities. So fast a quench leaves more disorder than a real glass has, and the composition may really crystallise or unmix. VASP then calculated the cells in r²SCAN+rVV10 at one k-point, without spin. A cell counts as relaxed if no force is over 0.15 eV/Å. A learned potential proposes how the ions follow a strain or a field, and directions in which it slides are pinned. That can leave one cell's modulus a fifth too high. The moduli are Voigt's averages, an upper bound. Neighbours are counted within 0.4 Å of the sum of their covalent radii but not across four-membered rings, and their means are over the atoms. The mean bond length averages each kind of bond's median. The formation energy is from the elements' crystals and molecules, whose runs had their own cutoff and k-meshes, with no correction. The electrons' responses are plain r²SCAN's. The spectrum is of independent electrons on a finer mesh, with the empty bands raised by HSE06's shift. Tauc's line is fitted where α is 100,000 to 400,000 per cm. The index is at 1550 nm, from that spectrum alone. The index leaves out the defects' absorption, below the Tauc gap or under 0.25 eV in r²SCAN. A nearly gapless cell's index can be a fifth from the others'.", "check_against_measurements": {"summary": "Against measurements on chalcogenide films and glasses, this method's mean error, and its root-mean-square error in a change, were: density 3% low and 4% (32 cases, and 1 with no value); Young's modulus 14% low and 20% (32 cases); index 7% high and 11% (18 cases); dielectric constant κ 4% high and 24% (8 cases, and 2 with no value); Tauc gap 22% low and 29% (27 cases). Over amorphous materials of all sorts, they were 1% high and 2% for 50 bond lengths, and 1% high and 13% for 53 coordination numbers. Between like materials the Tauc gap did no better than predicting no change. There were too few cases to judge dielectric constant κ. No formation energy or thermal conductivity was compared.", "properties": {"density": {"bar": "met", "least_change_taken_as_resolved": "10%"}, "Young's modulus": {"bar": "missed, with an error in a change of 20%, against a bar of 13% and 44% for predicting no change", "least_change_taken_as_resolved": "22%"}, "refractive index": {"bar": "missed, with an error in a change of 11%, against a bar of 3.5% and 22% for predicting no change", "least_change_taken_as_resolved": "13%"}, "mean bond length": {"bar": "missed, with an error in a change of 2.7% among films, against a bar of 2% and 22% for predicting no change", "least_change_taken_as_resolved": "4%"}, "mean coordination number": {"bar": "missed, with an error in a change of 13% (15% among films), against a bar of 10% and 69% for predicting no change", "least_change_taken_as_resolved": "17%"}}, "failed": {"Tauc gap, between like materials": "an error in a change of 29%, against a bar of 9% and 24% for predicting no change"}}, "atoms_in_the_cell": {"Ge": 12, "S": 53, "Si": 26, "Te": 9}, "density_g_per_cm3": 2.593, "youngs_modulus_gpa": 16.037, "mean_coordination": 2.74, "mean_bond_length_angstrom": 2.273, "formation_energy_ev_per_atom": -0.446, "bulk_modulus_gpa": 12.94, "shear_modulus_gpa": 6.199, "failures": [], "structure_from_the_learned_potential": {"cubic_cell_side_angstrom": 14.058, "positions_angstrom": {"Ge": [[8.722, 10.867, 11.44], [11.771, 11.157, 13.209], [11.385, 3.535, 3.552], [13.032, 7.131, 5.74], [8.992, 4.557, 9.106], [2.735, 5.817, 10.613], [10.442, 9.359, 4.434], [6.848, 7.12, 7.79], [13.895, 5.877, 8.547], [10.249, 5.848, 3.139], [11.843, 10.449, 7.683], [11.979, 7.582, 3.4]], "S": [[6.661, 11.795, 11.461], [0.619, 9.206, 13.564], [11.511, 5.898, 9.071], [3.753, 13.541, 13.959], [13.383, 4.595, 2.742], [2.248, 11.404, 9.666], [0.626, 1.109, 0.909], [0.184, 2.035, 6.997], [5.738, 3.81, 5.144], [4.507, 4.393, 11.052], [1.483, 6.871, 2.063], [2.314, 6.033, 12.836], [8.279, 10.084, 4.654], [7.37, 0.589, 0.297], [8.743, 2.165, 6.046], [10.832, 4.217, 11.688], [8.206, 9.493, 9.704], [5.782, 0.417, 6.252], [4.674, 9.02, 10.439], [5.451, 11.16, 8.124], [6.824, 9.09, 1.838], [2.786, 13.65, 7.106], [5.323, 6.247, 2.05], [7.51, 3.805, 12.752], [11.231, 2.398, 8.832], [4.603, 2.86, 0.374], [8.247, 6.618, 4.01], [3.736, 9.166, 0.58], [6.603, 3.007, 8.672], [2.894, 8.778, 7.409], [11.484, 0.641, 6.032], [3.813, 12.161, 4.006], [12.559, 1.327, 12.13], [10.351, 2.607, 0.532], [13.664, 9.497, 6.248], [0.078, 4.035, 10.057], [2.425, 1.731, 12.006], [12.956, 6.229, 13.678], [5.722, 1.173, 11.398], [4.005, 8.694, 4.103], [8.616, 12.727, 7.046], [7.298, 6.167, 10.002], [8.346, 5.29, 6.858], [4.796, 5.923, 7.826], [0.466, 12.841, 12.699], [9.199, 1.08, 11.494], [1.09, 10.317, 2.636], [8.549, 13.555, 3.92], [11.704, 4.267, 5.834], [13.627, 12.814, 8.168], [5.807, 0.709, 3.008], [11.23, 11.48, 4.755], [7.505, 3.541, 2.223]], "Si": [[1.741, 8.824, 1.256], [6.287, 10.375, 9.925], [9.193, 11.925, 5.122], [13.437, 6.463, 1.735], [7.31, 7.04, 2.166], [1.541, 12.06, 7.764], [13.186, 0.076, 13.821], [1.629, 10.178, 6.33], [2.505, 13.587, 4.961], [0.543, 7.219, 12.707], [10.716, 2.26, 12.506], [4.851, 8.352, 2.161], [12.052, 4.053, 9.935], [2.627, 10.359, 4.154], [8.652, 3.899, 0.474], [13.493, 0.104, 6.47], [1.826, 0.238, 13.43], [12.149, 2.499, 6.875], [3.733, 10.094, 8.855], [5.144, 1.791, 4.724], [5.679, 4.865, 9.39], [7.21, 3.505, 6.645], [7.446, 1.663, 12.525], [7.864, 0.228, 5.797], [6.245, 1.999, 1.426], [4.265, 1.318, 12.97]], "Te": [[9.274, 6.361, 0.544], [12.142, 9.693, 10.289], [11.383, 13.105, 1.022], [2.715, 1.953, 4.377], [0.163, 13.019, 4.374], [10.649, 8.049, 6.703], [10.779, 12.249, 10.726], [9.378, 9.96, 13.699], [0.428, 7.949, 10.278]]}}, "structure_relaxed_by_dft": {"cubic_cell_side_angstrom": 14.176, "positions_angstrom": {"Ge": [[8.795, 11.054, 11.088], [11.661, 11.235, 13.122], [11.459, 3.617, 3.683], [13.311, 7.299, 5.707], [8.999, 4.574, 9.255], [2.654, 5.676, 10.746], [10.489, 9.441, 4.517], [6.837, 7.118, 7.83], [13.711, 6.081, 8.618], [10.406, 5.969, 3.297], [11.959, 10.543, 7.711], [12.154, 7.736, 3.411]], "S": [[6.793, 12.086, 10.856], [0.697, 9.28, 13.689], [11.359, 5.962, 9.297], [3.755, 13.745, 0.053], [13.412, 4.629, 2.674], [2.399, 11.409, 9.611], [0.542, 1.093, 0.954], [0.157, 1.94, 7.186], [5.809, 3.8, 5.276], [4.633, 4.524, 11.245], [1.435, 6.926, 2.086], [2.296, 6.06, 12.973], [8.316, 10.112, 4.93], [7.478, 0.637, 0.428], [8.778, 2.12, 6.186], [10.957, 4.196, 11.884], [8.363, 9.617, 9.352], [5.795, 0.385, 6.36], [4.917, 9.099, 10.219], [5.437, 11.074, 7.706], [6.94, 9.172, 1.94], [2.771, 13.751, 7.126], [5.459, 6.321, 2.213], [7.621, 3.841, 12.977], [11.253, 2.408, 8.955], [4.732, 2.932, 0.497], [8.368, 6.715, 4.157], [3.808, 9.111, 0.608], [6.592, 3.016, 8.796], [2.787, 8.731, 7.39], [11.565, 0.588, 6.203], [3.823, 12.289, 4.035], [12.639, 1.299, 12.268], [10.471, 2.632, 0.617], [13.79, 9.671, 6.169], [14.112, 4.147, 9.959], [2.484, 1.838, 12.28], [13.039, 6.365, 13.787], [5.783, 1.205, 11.675], [4.063, 8.792, 4.139], [8.638, 12.826, 7.192], [7.338, 6.245, 10.054], [8.434, 5.264, 6.972], [4.804, 5.906, 7.92], [0.542, 12.995, 12.811], [9.263, 1.062, 11.731], [1.171, 10.405, 2.63], [8.538, 13.601, 4.057], [11.877, 4.241, 6.0], [13.776, 12.786, 8.156], [5.882, 0.754, 3.124], [11.233, 11.589, 4.823], [7.641, 3.575, 2.344]], "Si": [[1.788, 8.865, 1.279], [6.431, 10.495, 9.509], [9.197, 11.991, 5.275], [13.502, 6.537, 1.735], [7.426, 7.13, 2.327], [1.604, 12.097, 7.759], [13.3, 0.032, 13.913], [1.661, 10.231, 6.31], [2.508, 13.701, 4.99], [0.558, 7.288, 12.847], [10.806, 2.242, 12.702], [4.96, 8.421, 2.224], [12.027, 4.087, 10.039], [2.683, 10.455, 4.161], [8.766, 3.915, 0.575], [13.592, 0.057, 6.546], [1.837, 0.293, 13.633], [12.25, 2.451, 7.03], [3.814, 10.075, 8.692], [5.201, 1.794, 4.853], [5.712, 4.905, 9.506], [7.27, 3.492, 6.794], [7.528, 1.699, 12.765], [7.884, 0.191, 5.926], [6.358, 2.048, 1.551], [4.314, 1.385, 13.236]], "Te": [[9.374, 6.399, 0.718], [12.496, 9.991, 10.338], [11.453, 13.128, 0.922], [2.761, 1.966, 4.467], [0.152, 13.213, 4.37], [10.896, 8.013, 6.718], [10.911, 12.424, 10.55], [9.153, 10.202, 13.448], [0.505, 7.974, 10.394]]}}, "run_times": ["melt and quench on a learned NEP in LAMMPS, and an anneal on PET-MAD-S 1.6, 6 runs (100 atoms): 914 to 1,375 s each on 4 vCPUs (AMD EPYC).", "r²SCAN+rVV10 relaxation in VASP, 6 runs (100 atoms): 393 to 3,324 s each on 16 vCPUs (AMD EPYC, Intel Xeon).", "r²SCAN response to a field in VASP, 4 runs (100 atoms): 925 to 2,757 s each on 16 vCPUs (AMD EPYC, Intel Xeon).", "r²SCAN+rVV10 force constants in VASP, 4 runs (100 atoms): 386 to 870 s each on 16 vCPUs (AMD EPYC, Intel Xeon).", "r²SCAN+rVV10 elastic constants in VASP, 6 runs (100 atoms): 1,080 to 1,620 s each on 16 vCPUs (AMD EPYC).", "HSE06 levels in VASP, 4 runs (100 atoms): 125 to 176 s each on 16 vCPUs (AMD EPYC).", "r²SCAN optical spectrum in VASP, 4 runs (100 atoms): 324 to 1,046 s each on 16 vCPUs (AMD EPYC, Intel Xeon)."]}